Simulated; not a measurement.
{"formula": "InRh5S8", "space_group": "F-43m", "property": "piezoelectric response", "method": {"name": "PBEsol+U (U = 3.5 eV on Rh), from the Berry phases and stresses of strained cells, the Born charges and the vibrations at Γ, at 0 K, in its magnetic order and averaged over that order's domains", "program": "dft", "known_error": "In our tests of r²SCAN on three crystals like wurtzite, d₃₃ was 2 to 20% from the measured one, and a soft crystal's coefficients, or those whose electrons' and atoms' parts largely cancel, can be much further off; none of those tests was on a magnet or was in PBEsol+U."}, "notes": ["The coefficients are the independent ones of one structural domain, in Voigt's notation, with x along a and y in the plane of a and b. e is for a held strain, and d for a free crystal. Both change sign in the inverted crystal.", "HSE06, or a U, can also open a gap in a crystal that is really a metal, and an insulator's response then doesn't apply to it.", "The remaining notes are on the crystal's structure and ground state.", "r²SCAN can give a metal moments that are too large, or that the real one lacks, and can choose the wrong order."], "caution": "Some of these results are doubtful; see the notes after them.", "structure": {"cell": {"a": 10.049}, "sites": [["In", "4a", 0, 0, 0], ["Rh", "4c", 0.25, 0.25, 0.25], ["Rh", "16e", 0.6226, 0.6226, 0.6226], ["S", "16e", 0.3865, 0.3865, 0.3865], ["S", "16e", 0.8586, 0.8586, 0.8586]], "relaxed_in": "r²SCAN", "starting_structure": "a calculated one from the Alexandria database"}, "values": {"largest_longitudinal_e_C_per_m2": 0.15, "largest_longitudinal_d_pC_per_N": 1.9, "largest_shear_d_pC_per_N": 3.4, "size_of_hydrostatic_d_pC_per_N": 0.0, "largest_longitudinal_g_mV_m_per_N": 12.8, "largest_thickness_coupling_k2_percent": 0.1, "largest_shear_thickness_coupling_k2_percent": 0.3, "largest_clamped_film_e31f_C_per_m2": 0.16, "largest_harvesting_figure_GPa": 0.16, "e_C_per_m2": {"e14": -0.13}, "d_pC_per_N": {"d14": -3.4}, "elastic_constants_GPa": {"C11": 139, "C12": 99.2, "C44": 39.1}}, "ground_state": {"method": "r²SCAN", "program": "dft", "energy_above_hull_meV_per_atom": 57, "magnetic_order": "ferromagnetic"}, "notes_on_the_results": {"notes": ["In r²SCAN the gap is under 0.3 eV, so the crystal was relaxed again in PBEsol+U, with a U of 3.5 eV on Rh. These results are for that crystal, and the structure that is given is the one from which it began. The new cell is 1.3% smaller, and its gap on the k-mesh is 0.21 eV. Part of any difference from a crystal whose values are in another functional is then the functional's.", "The longitudinal e is largest in size along [111], at −0.15 C/m². Of that, +0.14 comes from the electrons with the atoms held, and −0.29 from the atoms' shifts, to which the vibration at 105 cm⁻¹ (60% In and 31% Rh, by kinetic energy) gives −0.19.", "A plate's most nearly longitudinal thickness vibration has a coupling k² of up to 0.1%, with the plate's normal along [111]. Along it, the static permittivity with the cell held is 17.1, and the stiffness against stretching is 165 GPa. A shear thickness vibration's k² is up to 0.3%, with the normal along [110]. Its motion is along (x, y, z) = (0.00, 0.00, 1.00), with an e of 0.13 C/m² in size and a stiffness at zero field of 39.1 GPa. The static permittivity along that normal is 17.1.", "In a film that its substrate holds in the plane, the transverse coefficient e₃₁,f, which is the charge on its faces for a stretch in the plane, is up to 0.16 C/m² in size, with the film's normal along (x, y, z) = (0.56, 0.56, 0.60). With that normal, e₃₁,f is +0.16 C/m² for a stretch along (x, y, z) = (0.71, −0.71, 0.00), against +0.15 for one across that. Of the +0.16, −0.15 comes from the electrons with the atoms held, and +0.31 from the atoms' shifts, to which the vibration at 105 cm⁻¹ (60% In and 31% Rh, by kinetic energy) gives +0.20. The harvesting figure e₃₁,f²/ε is up to 0.16 GPa, with the normal along (x, y, z) = (0.56, 0.56, 0.60), where the film's relative permittivity is 17.2.", "In size, the largest longitudinal d is 1.9 pC/N, along [111]. The largest voltage coefficient g of a plate with electrodes on its faces, which is d over the free crystal's permittivity, both along its normal, is 12.8 mV m/N, along [111]. The largest shear coefficient of any cut is 3.4 pC/N in size, with the field along [001], and the shear in the plane normal to the field. The crystal isn't polar, so an equal pressure on all sides gives no polarisation.", "The crystal has no gap in r²SCAN, and a separate run found one of 0.51 eV in HSE06.", "The remaining notes are on the crystal's structure and ground state.", "A distortion to a lower symmetry strains the crystal by up to 1.9% and shifts atoms by up to 0.08 Å, which is averaged out in the structure that is given.", "The ground state's bands, in r²SCAN, touch or overlap only slightly, and that functional can close a real gap.", "The ground state leaves out spin–orbit coupling, which is strong on Rh, and can change or remove the moments, and with them the order and any gap."]}, "run_times": {"this_property": ["PBEsol+U single point, 6 runs (14 atoms, spin-polarised): from 11 s (3×3×3 k-mesh, light settings) to 45 s (6×6×6 k-mesh) on 4 vCPUs (Intel Xeon), summing to 2.6 min.", "PBEsol+U search for the lowest filling of the orbitals, 2 runs (14 atoms, 2×2×2 k-mesh, spin-polarised, light settings): 9 to 16 s each on 4 vCPUs (Intel Xeon).", "PBEsol+U relaxation (14 atoms, 4×4×4 k-mesh, spin-polarised, 8 steps): 29 s on 16 vCPUs (Intel Xeon).", "PBEsol+U single point with band energies (14 atoms, 144 k-points, bands at 97 k-points, spin-polarised): 29 s on 16 vCPUs (Intel Xeon).", "PBEsol+U single point with band energies (14 atoms, 144 k-points, bands at 12 k-points, spin-polarised): 53 s on 4 vCPUs (Intel Xeon).", "PBEsol+U DFPT Γ-point phonons, permittivity and Born charges with their ground state (14 atoms, 144 k-points, further k-points of its own for the field's response, spin-polarised): 7.1 min on 16 vCPUs (Intel Xeon).", "PBEsol+U single point with Berry-phase polarisation, 7 runs (14 atoms, 7×7×7 k-mesh, spin-polarised): 22 s to 1.7 min each on 16 vCPUs (Intel Xeon), summing to 7.0 min.", "Together these used 4.3 vCPU-hours."]}}